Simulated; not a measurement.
{"film": "amorphous In–Ga–Zn oxide (In:Ga:Zn = 3:1:2)", "defect": "an oxygen vacancy", "method": "Plane-wave PAW DFT in VASP 6.6.1, with the potentials In_d, Ga_d_GW, Zn, O and H, at 450 eV, in a periodic amorphous cell of about 72 metal atoms, made self-consistent at the one k-point (¼, ¼, ¼). Each run begins with a rough one in PBEsol, which in a charged cell gives a BRMIX warning, as it starts from neutral atoms. Every run is a single point at a structure that r²SCAN relaxed in our DFT code, in a cell that a learned potential had quenched. A defect's structure is a minimum from a search about one site. It needn't be the lowest there, nor its charge the stable one. The cell has one defect for about 100 O, and a uniform background cancels any charge. Its O are matched to the perfect film's by the least movement, which also names any vacant site, and a distance from the defect is from the nearest of that site and its H. r²SCAN and LAK are meta-GGAs, and HSE06 is a screened hybrid. A quadrupole coupling, as NMR sees it, is C_Q = eQV_zz/h, where V_zz is the largest principal value in size of the electric field gradient at the nucleus, with the atoms at rest and no spin. η is that tensor's asymmetry, from 0 to 1, and near 1 the sign of C_Q means little. Q is 2.85783 for ²H, −25.58 for ¹⁷O, 772 for ¹¹⁵In, 107 for ⁷¹Ga and 122 for ⁶⁷Zn, in mb (Pyykkö, Mol. Phys. 116, 1328, 2018), the last good to 8%. The cores are frozen, so their polarisation is left out. The atoms described are any H, any hydroxyl's O, the nearest metal to any H on metal and, where electrons are trapped, the nearby metal or pair of metals whose spheres gain most s electrons in r²SCAN. Beside an H, those must also match the metals that hold the electrons in our DFT code. If that leaves no O or no metal, the most changed one is added, which is that within 4 Å whose 1s level the defect moves most, up or down. In, Ga and Zn count as bonded to O within 2.65, 2.35 and 2.5 Å, and to H within 2.45, 2.2 and 2.25, and H to O within 1.3.", "film's_making": "The film is modelled by 7 cubic, periodic and stoichiometric cells of 168 atoms, with no surface and no hydrogen of their own. A learned potential cooled each from a melt, at 10 K/ps from 1,900 to 700 K, at no pressure. 1 more of this film's cells was dropped for beginning to crystallise. r²SCAN relaxed the cells to zero pressure, though a cube keeps a shear stress of about 1 GPa, and aged them: it put a vacancy (neutral, and +2) or a proton at each O, or a hydride beside each metal atom, relaxed, undid that and relaxed again, and kept any form that was over 0.04 eV lower with no O–O or metal–metal bond. A wider search can still find lower ones. A sputtered or ALD film isn't made so, and its structure may differ.", "known_errors": "Against PySCF's r²SCAN with all electrons in 11 small molecules, the gradients at In, Ga and Zn were on average 10 to 12% too small with the usual potentials, and 2 to 4% with semicore ones, which free the next s and p shells. With either they were about 4% too small at O, and 3% too large at H. In four cells of amorphous InGaZnO₄, semicore potentials raised In's by 10%, Ga's by 9% and Zn's by 4%. No value here is corrected for that. In five defects' cells with the usual potentials, a cutoff of 600 eV or four k-points moved an element's in r²SCAN by under 1% on average. No larger cell was tried, and no second code has repeated a film.", "lab_check": "Against seven measured couplings of Zn, Ga and O in crystalline oxides and hydroxides, r²SCAN's median miss was 20%, which misses our bar of 15%, LAK's 20% and HSE06's 18%. r²SCAN's were 20 to 26% too small at three Ga, 43% at the one Zn, and up to 17% too large at three O. With semicore potentials, which we tried afterwards, its median miss was 18%. We found none at In or H, or in a film.", "series": "Quadrupole couplings: oxygen vacancies in amorphous In–Ga–Zn oxide (In:Ga:Zn = 3:1:2)", "cell": {"name": "cell 3, site 135", "atoms_with_no_defect": "In36 Ga12 Zn24 O96", "side_Å": 13.04, "film's_density_g/cm³": 6.19}, "charge": "0", "metals_about_the_vacant_site_in_the_perfect_film": "In2Ga", "atoms_within_4_Å_of_the_defect_or_described_below,_by_their_numbers_in_this_cell,_xyz_in_Å": "the vacant site: 0.00 0.00 0.00; Ga 45: 0.57 -1.35 0.35; In 14: 0.67 1.44 0.87; In 12: -1.57 0.98 -1.61; O 124: -0.24 2.35 -0.84; O 142: -2.49 0.56 0.33; O 135: -0.13 -2.66 -0.91; O 123: 2.43 -1.59 0.24; O 102: 0.36 -2.14 2.04; O 79: -1.89 -0.94 -2.27; O 106: 2.05 0.25 2.64; Ga 40: -1.99 -2.44 -1.17; Zn 65: -2.62 0.55 2.29; Zn 70: 0.57 -0.80 3.44; O 139: 2.30 2.79 0.24; O 131: -1.03 0.48 3.45; O 136: -0.05 3.10 2.03; Ga 36: 3.30 -0.73 1.65", "nuclei": [{"nucleus": "¹⁷O of atom 106", "is": "the most changed O within 4 Å", "neighbours_(and_how_many_O_each_metal_has)": "Ga at 1.87 Å (4 O), Zn at 1.98 Å (4 O), Zn at 1.99 Å (4 O), In at 2.54 Å (4 O)", "from_the_defect_Å": 3.35, "in_the_perfect_film": "Ga at 1.90 Å (4 O), Zn at 2.03 Å (4 O), Zn at 2.05 Å (4 O), In at 2.32 Å (5 O)", "moved_from_there_Å": 0.25, "in_the_perfect_film_in_r²SCAN": {"C_Q_MHz": -2.25, "η": 0.45}, "C_Q_MHz": {"r²SCAN": -2.55, "LAK": -2.44, "HSE06": -2.71}, "η": {"r²SCAN": 0.98, "LAK": 0.97, "HSE06": 0.98}}, {"nucleus": "¹¹⁵In of atom 14", "is": "a metal with a share of the trapped electrons", "neighbours": "O at 2.15, 2.15, 2.20 and 2.54 Å; nearest metal Ga at 2.84 Å", "from_the_defect_Å": 1.81, "in_the_perfect_film": "O at 2.07, 2.10, 2.13, 2.19 and 2.32 Å; nearest metal Zn at 3.09 Å", "moved_from_there_Å": 0.26, "s_electrons_gained_in_r²SCAN": 0.1, "in_the_perfect_film_in_r²SCAN": {"C_Q_MHz": -228, "η": 0.25}, "C_Q_MHz": {"r²SCAN": -273, "LAK": -283, "HSE06": -296}, "η": {"r²SCAN": 0.69, "LAK": 0.64, "HSE06": 0.66}}, {"nucleus": "⁷¹Ga of atom 45", "is": "a metal with a share of the trapped electrons", "neighbours": "O at 1.88, 1.88 and 1.94 Å; nearest metal In at 2.84 Å", "from_the_defect_Å": 1.5, "in_the_perfect_film": "O at 1.80, 1.85, 1.85 and 1.86 Å; nearest metal Ga at 3.10 Å", "moved_from_there_Å": 0.34, "s_electrons_gained_in_r²SCAN": 0.08, "in_the_perfect_film_in_r²SCAN": {"C_Q_MHz": -10.9, "η": 0.64}, "C_Q_MHz": {"r²SCAN": -9.8, "LAK": -11.1, "HSE06": -9.9}, "η": {"r²SCAN": 0.35, "LAK": 0.34, "HSE06": 0.37}}], "other_atoms_within_4_Å": {"columns": "the atom (and its neighbours), its distance from the defect in Å, C_Q in MHz in the perfect film in r²SCAN, the same here in r²SCAN, LAK and HSE06, and η here in r²SCAN", "rows": ["In 12 (5 O, was 6 O) 2.45 208 -220 -220 -233 0.11", "O 124 (In3, was In3Zn) 2.51 2.50 3.43 3.12 3.68 0.86", "O 142 (In2Zn, was In3Zn) 2.58 3.04 4.79 4.42 5.06 0.21", "O 135 (Ga3) 2.81 6.15 6.24 5.85 6.48 0.40", "O 123 (InGa2) 2.91 4.63 4.89 4.48 5.12 0.21", "O 102 (InGaZn) 2.98 5.18 5.22 4.79 5.41 0.55", "O 79 (In2Ga) 3.10 5.05 5.03 4.59 5.27 0.43", "Ga 40 (4 O) 3.36 -16.2 -17.6 -17.7 -18.4 0.55", "Zn 65 (4 O) 3.53 16.3 12.0 12.4 12.7 0.83", "Zn 70 (4 O) 3.58 21.0 18.5 18.7 19.0 0.93", "O 139 (In3Zn) 3.62 -1.92 -2.09 -2.09 -2.04 0.26", "O 131 (GaZn3) 3.64 0.74 0.91 0.92 0.93 0.44", "O 136 (InZn3) 3.71 -2.54 2.81 2.66 2.92 0.77", "Ga 36 (4 O) 3.76 -9.2 -8.9 -8.9 -9.4 0.70"]}, "run_times": ["r²SCAN ground state, with core levels and field gradients, in VASP, 2 runs (167 to 168 atoms): 530 to 720 s each on 16 vCPUs (Intel Xeon).", "LAK ground state, with core levels and field gradients, in VASP (167 atoms): 712 s on 16 vCPUs (Intel Xeon).", "HSE06 ground state, with core levels and field gradients, in VASP (167 atoms): 4,020 s on 16 vCPUs (AMD EPYC)."]}